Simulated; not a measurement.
{"formula": "BaCo6Ga12", "space_group": "R-3m", "property": "Bader charges", "method": {"name": "r²SCAN, with Bader's analysis of the density", "program": "our DFT code", "known_error": "In our tests on over 100 crystals, our DFT code's and VASP's mean charges of an element differed by 0.01 e in the median, and by about 0.3 e at most, in perchlorates, where our DFT code's match a calculation with all the electrons."}, "notes": ["A Bader charge is not an oxidation state: in a salt it's usually smaller, and in an alloy it also counts how the atoms share the space.", "Our own script averages the atoms' charges, and gives any maximum of the density on a bond between two like atoms of a non-metal or metalloid to those atoms.", "Electrons between the atoms, as in an electride, count as an atom's unless the density has a maximum there.", "The remaining notes are on the crystal's structure and ground state.", "r²SCAN puts the magnetic metals Cr, Fe and Co too low in energy beside many of their compounds, so one that has been made can seem unstable, most of all where that element is among its competing phases.", "r²SCAN can give a metal moments that are too large, or that the real one lacks, and can choose the wrong order."], "structure": {"cell": {"a": 10.96, "c": 8.472}, "sites": [["Ba", "3a", 0, 0, 0], ["Co", "18h", 0.1383, 0.8617, 0.5924], ["Ga", "18g", 0.381, 0, 0.5], ["Ga", "18h", 0.0912, 0.9088, 0.3334]], "relaxed_in": "r²SCAN", "starting_structure": "a guess, made by putting other elements into a known structure and scaling its cell"}, "values": {"mean_charges_e": {"Ba": 1.24, "Co": -0.47, "Ga": 0.13}, "mean_basin_volumes_Å3": {"Ba": 25.3, "Co": 14.1, "Ga": 15.3}}, "ground_state": {"method": "r²SCAN", "program": "our DFT code", "energy_above_hull_meV_per_atom": 92, "magnetic_order": "antiferromagnetic"}, "run_times": {"this_property": ["Our DFT code, r²SCAN single point with Bader charges (38 atoms, 175 k-points, spin-polarised): 4.8 min on 16 vCPUs (Intel Xeon)."]}}